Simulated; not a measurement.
{"formula": "Y5ScP6", "space_group": "C2/m", "property": "plasma frequency and Fermi velocity", "method": {"name": "r²SCAN", "program": "The DFT code and BoltzTraP2 26.3.1", "known_error": "In our tests on 28 metals, its plasma frequencies missed the measured ones by 13% in the median and were mostly too high, most of all in the magnets Fe and FeSn, at 1.7 and 2.6 times the measured."}, "notes": ["BoltzTraP2 interpolated the bands from 251 irreducible k-points. The sums over the Fermi surface are at 300 K, without spin–orbit coupling. The plasma frequency is Drude's, unscreened. All electrons are taken to have one mean free path λ, which isn't calculated. Correlations that make electrons heavier are left out."], "values": {"plasma_frequency_eV": 1.85, "rms_fermi_velocity_1e5_m_per_s": 6.07, "resistivity_times_mean_free_path_1e-16_ohm_m2": 89.3, "lowest_plasma_frequency_eV": 1.84, "highest_plasma_frequency_eV": 1.86, "resistivity_times_mean_free_path_along_best_axis_1e-16_ohm_m2": 88.2, "resistivity_times_mean_free_path_along_worst_axis_1e-16_ohm_m2": 91.4}, "structure": {"cell": {"a": 6.891, "b": 11.938, "c": 6.892, "beta": 109.49}, "sites": [["Y", "2a", 0, 0, 0], ["Y", "4g", 0, 0.3322, 0], ["Y", "4h", 0, 0.1663, 0.5], ["Sc", "2d", 0, 0.5, 0.5], ["P", "4i", 0.2565, 0, 0.7455], ["P", "8j", 0.2444, 0.3372, 0.7449]], "relaxed_in": "r²SCAN", "starting_structure": "a calculated one from the Alexandria database"}, "ground_state": {"method": "r²SCAN", "program": "dft", "energy_above_hull_meV_per_atom": 17, "magnetic_order": "none"}, "notes_on_the_results": {"notes": ["The plasma frequency is 1.86 eV along b, 1.85 at 16° from the normal to the ab plane and 1.84 at 16° from a, with a root mean square of 1.85. On their own k-mesh, these sums have 0.079 states per eV and atom at the Fermi level.", "The resistivity times λ is 88.2 × 10⁻¹⁶ Ω m² along b, 88.4 at 15° from [101] and 91.4 at 15° from [10−1], with a harmonic mean of 89.3."]}, "run_times": {"this_property": ["r²SCAN single point with band energies, 3 runs (12 atoms, 192 k-points): from 12 s (bands at 94 k-points) to 20 s (bands at 320 k-points) on 16 vCPUs (AMD EPYC), summing to 46 s.", "BoltzTraP2, band interpolation and Boltzmann transport, 2 runs (12 atoms, 5 bands): 5 s (251 irreducible k-points) and 6 s (94 irreducible k-points) on 4 vCPUs (AMD EPYC).", "Together these used 13 vCPU-minutes."]}}